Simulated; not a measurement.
{"formula": "Ni2Ga", "space_group": "P6_3/mmc", "property": "pair of antisites", "of": {"defect": "Ga and Ni on each other's sites", "charge": 0}, "method": {"name": "r²SCAN supercell, relaxed in a fixed cell", "program": "dft", "known_error": "It wasn't checked against measurement; in our tests larger cells changed it by up to 0.52 eV, and may change it by more where the two atoms aren't neighbours or leave their sites."}, "notes": ["An element's sites are numbered in the order in which the structure lists them.", "The remaining notes are on the crystal's structure and ground state.", "A real form can lie above another if it is made at high pressure or temperature. DFT can also misrank two forms, as r²SCAN puts rutile above anatase, and hcp Co above bcc."], "structure": {"cell": {"a": 3.998, "c": 4.962}, "sites": [["Ni", "2a", 0, 0, 0], ["Ni", "2c", "1/3", "2/3", 0.25], ["Ga", "2d", "1/3", "2/3", 0.75]], "relaxed_in": "r²SCAN", "starting_structure": "a calculated one from the Materials Project"}, "values": {"energy_to_exchange_two_nearby_atoms_eV": null}, "ground_state": {"method": "r²SCAN", "program": "dft", "energy_above_hull_meV_per_atom": 32, "magnetic_order": "none"}, "notes_on_the_results": {"notes": ["Its energy isn't settled. The crystal itself has a lower form, into which the defect lets it relax. With both atoms back on their own sites, the supercell of 72 atoms relaxes to 6 meV per atom under the crystal, or 0.45 eV in all. There Ni has moved furthest, by 0.30 Å, and to within 0.1 Å the space group is Pnma. In a metal, so small a gain may come from the sampling of k-points. In a supercell of 72 atoms that repeats every 9.4 Å, the calculation gave 0.85 eV for the exchange of Ga–Ni1 (2.62 Å). The swap is set against the supercell relaxed without it, which lies 0.45 eV under the undistorted crystal. A lone swap's energy in this crystal may be very different, so nothing here counts as a value. A learned potential (PET-OMat) finds the crystal itself ready to distort, as DFT does, so DFT started from the undistorted crystal. Other minima weren't looked for, and one may be lower. Ga–Ni2 (2.48 Å) doesn't count, since on relaxing one of the two atoms goes back to its own site.", "The remaining notes are on the crystal's structure and ground state.", "The crystal lies 32 meV per atom above another structure of this formula, one built by analogy with a form of Pt₂Ga, in space group Pmma."]}, "run_times": {"this_property": ["The learned potential PET-OMat, relaxations of a supercell with an antisite pair (72 atoms, 3 defect positions): 36 s on 16 vCPUs (AMD EPYC).", "r²SCAN relaxation in a fixed cell, 5 runs (72 atoms, 3×3×3 k-mesh): from 2.0 min (10 steps) to 6.9 min (13 steps) on 16 vCPUs (AMD EPYC), summing to 19 min.", "r²SCAN single point, 7 runs (72 atoms): from 1.8 min (3×3×3 k-mesh, spin-polarised) to 11 min (196 k-points) on 16 vCPUs (AMD EPYC), summing to 39 min.", "r²SCAN single point, 2 runs (6 atoms): 7 s (324 k-points) and 16 s (2,352 k-points) on 4 vCPUs (AMD EPYC).", "Together these used 16 vCPU-hours.", "Its runs, timed or not, include those on the perfect crystal."]}}